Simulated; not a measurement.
{"formula": "Sc4GaSiC2", "space_group": "P-6m2", "property": "optical response and colour of a metal", "method": {"name": "r²SCAN", "program": "dft", "known_error": "In our tests on 21 metals, its reflectance near 633 nm missed the measured one by 4 percentage points in the median, but by 19 to 28 in copper, TiN and AuAl₂, and in an earlier test by 38 in VN."}, "notes": ["The spectrum is that of independent particles, without local fields or spin–orbit coupling. The free electrons' damping isn't calculated, but taken as 0.1 eV. The transitions between bands are smeared by 0.1 eV, and their lifetimes, which would smooth peaks and dips, are left out.", "A reflectance is a flat surface's at normal incidence, and the colour is that of its mirror reflection in daylight. They and ε are means over polarisations. The film is free-standing and has that mean ε, and the sunlight is AM1.5G. The sphere is far smaller than the wavelength, and a value for a range is a mean over photon energy.", "The lowest plasmon is taken as the first energy at which ε₁ rises through zero with an ε₂ under 2, or under 5 if that zero is sharp. The strongest peak of energy loss can lie far higher. Over 8 eV ε₁ often grazes zero, so the plasmon can be many eV wide, and another zero could have counted. Its energy hasn't been tested against measurement."], "values": {"unscreened_plasma_energy_of_free_electrons_eV": 4.35, "least_unscreened_plasma_energy_over_polarisations_eV": 0.35, "polarisation_of_plasmon_and_onset": "across c", "lowest_plasmon_eV": 13.17, "interband_onset_eV": null, "reflectance_percent": {"450 nm": 43, "550 nm": 52, "633 nm": 57, "650 nm": 57}, "permittivity_at_633_nm": {"ε1": -2.4, "ε2": 15}, "interband_ε2": {"0.5 eV": 8.9, "0.75 eV": 9.7, "1 eV": 13, "1.25 eV": 19, "1.5 eV": 24, "2 eV": 14, "3 eV": 7.2, "5 eV": 8.3}, "plasmonic_quality_−ε1/ε2_at_633_nm": 0.17, "colour_CIELAB": {"L*": 78, "a*": 0, "b*": 10, "C*": 10}, "sunlight_absorbed_by_an_opaque_piece_percent": 46, "daylight_through_a_10_nm_film_percent": 35, "width_of_hyperbolic_range_eV": 0.57, "absorption_of_a_small_sphere_in_water_um2_per_um3": {"400 to 700 nm": 22, "700 to 1350 nm": 5.3}, "mean_interband_ε2_from_800_to_2500_nm": 15}, "structure": {"cell": {"a": 3.296, "c": 14.293}, "sites": [["Sc", "2g", 0, 0, 0.3423], ["Sc", "2h", "1/3", "2/3", 0.1691], ["Ga", "1a", 0, 0, 0], ["Si", "1d", "1/3", "2/3", 0.5], ["C", "2i", "2/3", "1/3", 0.256]], "relaxed_in": "r²SCAN", "starting_structure": "a calculated one from the Open Quantum Materials Database"}, "ground_state": {"method": "r²SCAN", "program": "dft", "energy_above_hull_meV_per_atom": 94, "magnetic_order": "none"}, "notes_on_the_results": {"notes": ["The free electrons' plasma energy is 4.35 eV (5.3 across c and 0.3 along c). The plasmon is given for light polarised across c, where the crystal conducts best. That polarisation's ε₁ first rises through zero at 1.10 eV, but with an ε₂ of 19 that is too damped to count as a plasmon. The lowest zero that is sharp, or has little loss, is the plasmon at 13.17 eV.", "Up to 8 eV, the mean ε₂ of the transitions between bands has local peaks of 24 at 1.5 eV and 10 at 4.2 eV. For light polarised across c, the ε₂ of the transitions between bands is already over 1 at 0.3 eV, the lowest energy that is looked at, so no onset is given. A clear window, in which it stays under 1 just above the plasmon, is looked for only where the plasmon lies under 5 eV.", "At 633 nm, by axis, ε is −9.8 + 15i across c and 12 + 13i along c. Depending on the polarisation, it reflects 65% across c and 42% along c, a contrast of 23 points.", "The absorption of a small sphere of it in water has no strong, clear peak between 0.5 and 5 eV, but rises to 57 μm² per μm³ by 5 eV. The sphere's plasmon needs ε₁ near −3.5 and a small ε₂.", "From 0.3 eV, the lowest energy that is looked at, to 0.87 eV the crystal is hyperbolic: ε₁ is negative for one polarisation and positive for another, and in both larger in size than ε₂. The loss matters least at 0.44 eV, where ε is −133 + 44i across c and 23 + 7.6i along c. Its upper end is set by the negative ε₁, and just beyond it ε is −15 + 15i across c."]}, "run_times": {"this_property": ["r²SCAN single point with independent-particle optics (8 atoms, 507 k-points, 98 bands, k·p interpolation between the k-points): 92 s on 4 vCPUs (Intel Xeon)."]}}